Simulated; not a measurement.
{"film": "amorphous In–Ga–Zn oxide (In:Ga:Zn = 3:2:1)", "defect": "an added water molecule", "series": "Water molecules in amorphous In–Ga–Zn oxide (In:Ga:Zn = 3:2:1), from site to site", "method": "Plane-wave PAW DFT in our DFT code, at the one k-point (¼, ¼, ¼) and at the film's own fixed lattice. r²SCAN found the structures, with the middle of a smooth cutoff at 330 eV in the searches and then at 540 eV. HSE06, DD-PBE0 and HISS are single points at those structures, at 510 eV. DD-PBE0 has 1/ε∞ = 0.267 of exact exchange, by the film's calculated ε∞, and HISS is a double range-separated hybrid. An even number of electrons was relaxed without spin, and then tested for a lower magnetic state in r²SCAN, but not in the hybrids. \"HSE06, relaxed\" is no single point, but has each structure converged again in HSE06. At each charge DFT relaxed starting structures about the site. Where a first round of those gave a form of the wanted sort, with an even number of electrons, a learned potential proposed more. The lowest form of that sort was taken, which needn't be the lowest in the cell. Where hops were searched, it then settled, step by step, into any lower minimum that it reaches with its charge kept, either over less than 0.2 eV or, if that minimum is no hop away, by a way no higher than its lowest hop. The film wasn't annealed about it. Only the neutral molecule was searched, whole or split into two hydroxyls. For those, each H in turn was also tried on every O within 6 Å of the chosen one, so they needn't be neighbours. The first starts lay within about 3.5 Å of the chosen O, and were followed wherever they relaxed to. No dispersion correction was added, which would lower a molecule's energy in the film. Its turning and rattling are treated as harmonic vibrations, which is crude in a wide void. A formation energy counts from the free molecule at rest. The edges are from a 2×2×2 mesh through Γ. Electrons that spread over more than a quarter of the atoms are the band's, and give no value. Atoms' charges and spins, lengths and harmonic wavenumbers are r²SCAN's, the last with all but the defect's own atoms held. A free energy adds the ideal gases, those atoms' modes and an O₂'s spin states, less the chosen O's three modes for each O of the film that those atoms include or replace, and no other change in the film's vibrations or edges. To see whether the glass itself had relaxed, each of r²SCAN's forms was undone and relaxed, which can miss a gain. A form one hop away wasn't, and may include one. It's the end of a hop that was recorded, and others may end lower. In, Ga and Zn count as bonded to O, F or N within 2.65, 2.35 and 2.5 Å, and to Cl within 0.35 more. Two anions are bonded within 2.1 Å, or 2.3 with Cl. A metal's count of O leaves out an added O₂. Its bond to O is broken or made if it passes that length by 0.15 Å on both sides. Coordinates are in Å from the middle of the defect's anions, or from the O that has most of a lone hole, as are a form's distances to the chosen site and to other forms. The film's change leaves out any atom that is added or taken out, with its bonds.", "film's_making": "The film is modelled by 8 cubic, periodic and stoichiometric cells of 174 atoms, with no surface and no hydrogen of their own. A learned potential cooled each from a melt, at 10 K/ps from 1,900 to 700 K, at no pressure. r²SCAN relaxed the cells to zero pressure, though a cube keeps a shear stress of about 1 GPa, and aged them: it put a vacancy (neutral, and +2) or a proton at each O, or a hydride beside each metal atom, relaxed, undid that and relaxed again, and kept any form that was over 0.04 eV lower with no O–O or metal–metal bond. A wider search can still find lower ones. A sputtered or ALD film isn't made so, and its structure may differ.", "known_errors": "At 30 sites of ten such defects in three compositions, r²SCAN's search was repeated with up to twice the starts and other random shakes. Of their 55 forms, 51 kept their energy within 0.05 eV. The other four differed by 0.3 to 0.5 eV (20 to 35% of r²SCAN's mean gap), two each way, so a search can miss a lower form. In cells four times as large, relaxed again in r²SCAN at the lower cutoff and with no new search, 55 formation energies moved by 0.13 eV, and 39 levels by 0.12 (root mean squares; both about 9% of that gap). Those of charged added O, of two holes and of two trapped electrons moved by up to 0.5. At the same structures, 16 r²SCAN levels differed in VASP by 0.04 eV, and 47 formation energies by 0.08 (root mean squares; 3 and 6% of that gap).", "lab_check": "No energy or level of this defect in an amorphous film was compared with a measurement, so those and their trends with composition are unchecked. In crystals, the enthalpies of making Zn(OH)₂, GaOOH and In(OH)₃ from their metals' oxides and water vapour were compared with measured ones, at 298 K and with r²SCAN's harmonic modes. HSE06's were 20% off (0.14 eV for each H₂O; a root mean square), within our bar of 0.2 eV, DD-PBE0's 19%, HISS's 18% and r²SCAN's 6%. HSE06's changes between metals were off by 97% of the measured changes (0.2 eV), which misses our bar of 50%, mostly as it binds GaOOH's water too weakly. The other hybrids' were about as far off, and r²SCAN's by 25%.", "cell": {"atoms": "In36 Ga24 Zn12 O102", "side_Å": 13.07, "film's_density_g/cm³": 6.15}, "site": "cell 7, site 144, an O that was chosen beside its cell's widest void", "cell's_gap_eV": {"r²SCAN": 1.29, "HSE06": 2.39, "DD-PBE0": 3.25, "HISS": 3.32, "HSE06, relaxed": 2.43}, "charges": [{"charge": "0", "starting_structures": "182", "it_is": "two hydroxyls", "its_anions": [{"atom": "O", "its_metals_(and_how_many_O_each_has)": "Ga at 1.98 Å (5 O), In at 2.23 Å (6 O), In at 2.44 Å (6 O)", "Bader_charge_e": -1.32}, {"atom": "O", "its_metals_(and_how_many_O_each_has)": "Ga at 1.97 Å (5 O), In at 2.18 Å (6 O)", "Bader_charge_e": -1.26}], "hydrogen": [{"nearest_O_Å": 0.983, "next_O_Å": 1.95, "between_those_O_Å": 2.92, "nearest_O's_metals": "Ga at 1.97 Å (5 O), In at 2.18 Å (6 O)", "other_H_Å": 6.186, "Bader_charge_e": 0.6}, {"nearest_O_Å": 0.992, "next_O_Å": 1.72, "between_those_O_Å": 2.69, "nearest_O's_metals": "Ga at 1.98 Å (5 O), In at 2.23 Å (6 O), In at 2.44 Å (6 O)", "other_H_Å": 6.186, "Bader_charge_e": 0.62}], "from_the_chosen_site_Å": 3.25, "film's_change": {"furthest_move": "O by 0.85 Å", "move_over_0.5_Å": "1 O", "bonds_broken": "1 In–O", "bonds_made": "1 Ga–O"}, "its_own_atoms'_wavenumbers_cm⁻¹": [3414, 3184, 1175, 1074, 890, 814, 460, 443, 378, 359, 263, 263], "formation_energy_eV": {"r²SCAN": -1.31, "HSE06": -1.02, "DD-PBE0": -1.06, "HISS": -1.22, "HSE06, relaxed": -1.03}, "to_add_for_a_free_energy_eV": {"against": "0.01 bar of H₂O", "100 °C": 0.85}, "lowest_form_of_the_other_sort": {"it_is": "a whole molecule", "its_anions": [{"atom": "O", "its_metals_(and_how_many_O_each_has)": "In at 2.35 Å (5 O)", "Bader_charge_e": -1.29}], "hydrogen": [{"nearest_O_Å": 0.993, "next_O_Å": 1.85, "between_those_O_Å": 2.82, "nearest_O's_metals": "In at 2.35 Å (5 O)", "other_H_Å": 1.59, "Bader_charge_e": 0.63}, {"nearest_O_Å": 1.004, "next_O_Å": 1.57, "between_those_O_Å": 2.5, "nearest_O's_metals": "In at 2.35 Å (5 O)", "other_H_Å": 1.59, "Bader_charge_e": 0.64}], "from_the_chosen_site_Å": 2.42, "film's_change": {"furthest_move": "O by 0.41 Å"}, "atoms_within_3.5_Å_xyz": "O 0.00 0.00 0.00; H 0.53 -0.70 0.47; H 0.04 -0.24 -0.97; In 0.70 2.18 0.55; O -0.38 -1.09 -2.22; Ga -1.76 -1.70 -1.00; O 2.46 1.01 0.38; O -1.02 1.92 1.63; O -1.44 -2.19 0.74; O 1.66 -1.67 1.56; In -1.93 -0.50 2.07; Zn 2.77 0.24 -1.39; O 0.07 2.93 -1.31; Ga 2.89 -0.24 1.61; O -2.89 -0.53 -1.87", "its_own_atoms'_wavenumbers_cm⁻¹": [3206, 2942, 1650, 1019, 906, 751, 364, 256, 186], "formation_energy_eV": {"r²SCAN": -0.37, "HSE06": -0.05, "DD-PBE0": -0.08, "HISS": -0.17, "HSE06, relaxed": -0.05}, "to_add_for_a_free_energy_eV": {"against": "0.01 bar of H₂O", "100 °C": 0.85}}}], "two_hydroxyls_over_the_whole_molecule_eV": {"r²SCAN": -0.94, "HSE06": -0.97, "DD-PBE0": -0.98, "HISS": -1.05, "HSE06, relaxed": -0.98}, "note_on_the_runs": "A run of rough relaxations has up to four, with the time of all and the steps of the longest.", "run_times": ["rough r²SCAN relaxations of a search, in our DFT code, 48 runs (174 to 177 atoms): 97 to 3,001 s each on 4 vCPUs (AMD EPYC, Intel Xeon).", "relaxations with a learned potential, and not DFT (177 atoms): 8 s on one shared H100.", "r²SCAN relaxation and single point, in our DFT code, 2 runs (177 atoms): 513 to 541 s each on 8 vCPUs (Intel Xeon).", "single points in HSE06, DD-PBE0, HISS, with the search for lower states, in our DFT code, 2 runs (177 atoms): 42 to 64 s each on one H100.", "HSE06 relaxation and single point, in our DFT code, 2 runs (177 atoms): 25 s each on one H100.", "r²SCAN force constants by finite differences, in our DFT code, 3 runs (174 to 177 atoms): 397 to 1,023 s each on 8 vCPUs (AMD EPYC, Intel Xeon).", "the molecule H₂O in each method, with its modes, in our DFT code (3 atoms): 161 s on 8 vCPUs (AMD EPYC).", "rough r²SCAN relaxations of a search, in our DFT code (174 atoms): 15 s on one H200.", "r²SCAN relaxation and single point, in our DFT code (174 atoms): 17 s on one H200.", "single points in HSE06, DD-PBE0, HISS, with the search for lower states, in our DFT code (174 atoms): 40 s on one H200.", "HSE06 relaxation and single point, in our DFT code (174 atoms): 29 s on one H200.", "single points in r²SCAN, HSE06, DD-PBE0, HISS, with the search for lower states, in our DFT code (174 atoms): 172 s on one H200.", "single points in HSE06, with the search for lower states, in our DFT code (174 atoms): 41 s on one H200."]}